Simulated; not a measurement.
{"formula": "C6H3F3", "space_group": "C2/c", "property": "phonon spectrum", "method": {"name": "harmonic phonons by finite displacements in r²SCAN+rVV10", "program": "Our DFT code for the forces and phonopy 4.13 for the interpolation, with our own scripts for the force constants and sums", "known_error": "In our tests of r²SCAN, 11 of 136 crystals with a measured structure had an imaginary mode, and in 7 crystals whose lowest mode was at 20i to 73i cm⁻¹, VASP's lay within 9 cm⁻¹ of it."}, "notes": ["The force constants are from frozen waves at 6 distinct wavevectors, on a superlattice that is at least 13 Å across.", "The LO–TO splitting is from Born charges and ε∞ found by perturbation theory in our DFT code with r²SCAN.", "The zone's boundary is listed only where a wave doubles the cell.", "The low modes, which move whole molecules or free atoms against one another, weren't tested against measurement.", "The dispersion's lines are in the reciprocal axes of the conventional cell, and run from Γ up to the wave that doubles the primitive cell. A point with * is interpolated, which is least sure for the lowest branches, and can make a real mode imaginary. At ζ = 0 the longitudinal modes have their shift for that direction.", "A negative frequency is an imaginary one.", "Wavevectors q are in the reciprocal axes of the conventional cell. After ≡ comes the shortest equivalent one.", "The remaining notes are on the crystal's structure and ground state.", "In a crystal of molecules, the gap in r²SCAN+rVV10 was typically 35 to 45% narrower than by G₀W₀ in our tests."], "caution": "Some of these results are doubtful; see the notes after them.", "values": {"has_imaginary_modes": true, "most_imaginary_frequency_cm-1": -30, "most_imaginary_at": "Γ", "highest_frequency_cm-1": 3224, "optical_frequencies_at_gamma_cm-1": [-30, 28, 50, 55, 66, 70, 79, 102, 127, 164, 178, 267, 276, 278, 282, 301, 309, 312, 330, 485, 487, 505, 508, 554, 561, 581, 581, 581, 584, 701, 701, 712, 721, 778, 805, 833, 833, 895, 897, 981, 1000, 1019, 1024, 1074, 1075, 1166, 1176, 1236, 1242, 1263, 1264, 1310, 1323, 1372, 1377, 1497, 1501, 1521, 1532, 1637, 1641, 1643, 1643, 3207, 3207, 3210, 3211, 3223, 3223], "frequencies_at_zone_boundary_cm-1": {"q = (0, 0, 1/2)": [-19, -19, 33, 33, 41, 41, 68, 68, 73, 73, 110, 110, 170, 170, 272, 272, 278, 278, 307, 307, 321, 321, 486, 486, 507, 507, 557, 557, 580, 580, 583, 583, 701, 701, 719, 719, 798, 798, 833, 833, 895, 895, 992, 992, 1022, 1022, 1075, 1075, 1171, 1171, 1238, 1238, 1264, 1264, 1316, 1316, 1375, 1375, 1500, 1500, 1527, 1527, 1639, 1639, 1643, 1643, 3207, 3207, 3210, 3210, 3223, 3223], "q = (1/2, 1/2, 1/2)": [17, 34, 35, 41, 57, 63, 74, 76, 78, 83, 109, 117, 169, 170, 271, 272, 280, 280, 307, 308, 320, 325, 487, 488, 505, 505, 555, 562, 579, 580, 581, 582, 700, 700, 716, 720, 784, 804, 834, 836, 893, 894, 982, 1003, 1028, 1029, 1073, 1075, 1167, 1175, 1228, 1231, 1263, 1264, 1312, 1315, 1374, 1375, 1503, 1504, 1532, 1533, 1638, 1640, 1643, 1643, 3206, 3207, 3210, 3210, 3223, 3223], "q = (1, 0, 0) ≡ (0, 1, 0)": [18, 49, 54, 61, 65, 68, 69, 79, 81, 96, 110, 117, 161, 174, 268, 277, 278, 282, 305, 314, 319, 328, 489, 492, 502, 504, 555, 562, 577, 579, 579, 584, 699, 701, 714, 718, 779, 803, 837, 839, 893, 898, 980, 1004, 1025, 1028, 1074, 1078, 1164, 1168, 1220, 1238, 1256, 1257, 1311, 1326, 1373, 1376, 1501, 1508, 1540, 1541, 1633, 1637, 1642, 1646, 3206, 3207, 3210, 3210, 3224, 3224], "q = (1/2, 1/2, 0)": [22, 23, 28, 44, 48, 59, 70, 74, 74, 89, 106, 119, 166, 176, 268, 274, 278, 281, 304, 311, 317, 328, 487, 489, 503, 507, 558, 558, 578, 580, 580, 584, 699, 700, 718, 719, 792, 794, 835, 835, 891, 893, 994, 994, 1023, 1036, 1074, 1075, 1171, 1172, 1229, 1230, 1262, 1267, 1314, 1314, 1373, 1377, 1501, 1506, 1532, 1533, 1638, 1642, 1642, 1644, 3207, 3207, 3210, 3210, 3223, 3223], "q = (1, 0, 1/2) ≡ (0, 1, 1/2)": [52, 52, 63, 63, 68, 68, 69, 69, 89, 89, 111, 111, 168, 168, 273, 273, 280, 280, 309, 309, 325, 325, 490, 490, 503, 503, 559, 559, 577, 577, 582, 582, 699, 699, 718, 718, 791, 791, 838, 838, 894, 894, 994, 994, 1027, 1027, 1076, 1076, 1166, 1166, 1228, 1228, 1257, 1257, 1316, 1316, 1374, 1374, 1504, 1504, 1539, 1539, 1635, 1635, 1644, 1644, 3206, 3206, 3210, 3210, 3223, 3223]}, "dispersion_cm-1": {"(ζ, 0, 0)": {"ζ = 0": [-25, 0, 0, 0, 28, 50, 55, 66, 70, 79, 102, 127, 164, 178, 267, 276, 278, 282, 301, 309, 312, 330, 485, 487, 505, 509, 554, 561, 581, 581, 581, 584, 701, 701, 713, 721, 778, 805, 833, 833, 895, 897, 981, 1002, 1019, 1041, 1074, 1075, 1166, 1176, 1236, 1242, 1263, 1267, 1310, 1323, 1372, 1377, 1501, 1508, 1521, 1532, 1641, 1642, 1643, 1643, 3207, 3207, 3210, 3211, 3223, 3223], "ζ = 1/2*": [30, 32, 37, 46, 57, 58, 64, 69, 76, 82, 109, 117, 166, 176, 267, 274, 279, 281, 303, 311, 316, 328, 487, 489, 503, 507, 558, 559, 579, 579, 580, 584, 700, 700, 718, 719, 792, 794, 835, 835, 891, 893, 993, 995, 1023, 1037, 1074, 1074, 1171, 1172, 1230, 1230, 1261, 1266, 1314, 1314, 1373, 1377, 1501, 1507, 1531, 1532, 1639, 1641, 1643, 1643, 3207, 3207, 3210, 3210, 3223, 3223], "ζ = 1": [18, 49, 54, 61, 65, 68, 69, 79, 81, 96, 110, 117, 161, 174, 268, 277, 278, 282, 305, 314, 319, 328, 489, 492, 502, 504, 555, 562, 577, 579, 579, 584, 699, 701, 714, 718, 779, 803, 837, 839, 893, 898, 980, 1004, 1025, 1028, 1074, 1078, 1164, 1168, 1220, 1238, 1256, 1257, 1311, 1326, 1373, 1376, 1501, 1508, 1540, 1541, 1633, 1637, 1642, 1646, 3206, 3207, 3210, 3210, 3224, 3224]}, "(0, ζ, 0)": {"ζ = 0": [-30, 0, 0, 0, 28, 50, 55, 66, 70, 79, 102, 127, 164, 178, 267, 276, 278, 282, 302, 309, 312, 330, 485, 487, 505, 508, 554, 561, 581, 581, 581, 584, 701, 708, 712, 721, 778, 805, 833, 836, 895, 897, 981, 1000, 1019, 1024, 1075, 1076, 1166, 1176, 1236, 1242, 1263, 1264, 1310, 1329, 1372, 1377, 1497, 1501, 1532, 1541, 1637, 1641, 1643, 1643, 3207, 3207, 3210, 3211, 3223, 3223], "ζ = 1/2*": [8, 29, 39, 45, 51, 62, 62, 69, 77, 84, 107, 122, 163, 176, 267, 276, 278, 282, 303, 314, 314, 329, 486, 490, 504, 506, 555, 562, 578, 580, 580, 584, 701, 704, 713, 720, 779, 804, 835, 837, 894, 897, 981, 1002, 1022, 1026, 1074, 1077, 1164, 1173, 1228, 1241, 1259, 1261, 1310, 1327, 1372, 1377, 1499, 1505, 1536, 1541, 1635, 1639, 1642, 1644, 3207, 3207, 3210, 3210, 3223, 3223], "ζ = 1": [18, 49, 54, 61, 65, 68, 69, 79, 81, 96, 110, 117, 161, 174, 268, 277, 278, 282, 305, 314, 319, 328, 489, 492, 502, 504, 555, 562, 577, 579, 579, 584, 699, 701, 714, 718, 779, 803, 837, 839, 893, 898, 980, 1004, 1025, 1028, 1074, 1078, 1164, 1168, 1220, 1238, 1256, 1257, 1311, 1326, 1373, 1376, 1501, 1508, 1540, 1541, 1633, 1637, 1642, 1646, 3206, 3207, 3210, 3210, 3224, 3224]}, "(0, 0, ζ)": {"ζ = 0": [-30, 0, 0, 0, 28, 50, 55, 66, 70, 79, 104, 127, 164, 178, 267, 276, 278, 282, 301, 309, 312, 330, 485, 487, 505, 508, 554, 561, 581, 581, 581, 584, 701, 701, 716, 721, 791, 805, 833, 833, 895, 897, 981, 1001, 1019, 1025, 1074, 1075, 1166, 1176, 1236, 1242, 1263, 1264, 1310, 1323, 1372, 1377, 1498, 1501, 1521, 1532, 1638, 1641, 1643, 1643, 3207, 3207, 3210, 3211, 3223, 3223], "ζ = 1/4*": [-27, -11, 16, 31, 43, 46, 51, 67, 70, 80, 105, 121, 166, 175, 268, 276, 276, 281, 303, 310, 313, 328, 485, 487, 506, 508, 555, 560, 580, 581, 582, 584, 701, 701, 717, 720, 793, 803, 833, 833, 895, 896, 985, 999, 1020, 1024, 1074, 1075, 1167, 1174, 1236, 1241, 1263, 1264, 1311, 1320, 1373, 1376, 1499, 1500, 1523, 1531, 1638, 1640, 1643, 1643, 3207, 3207, 3210, 3210, 3223, 3223], "ζ = 1/2": [-19, -19, 33, 33, 41, 41, 68, 68, 73, 73, 110, 110, 170, 170, 272, 272, 278, 278, 307, 307, 321, 321, 486, 486, 507, 507, 557, 557, 580, 580, 583, 583, 701, 701, 719, 719, 798, 798, 833, 833, 895, 895, 992, 992, 1022, 1022, 1075, 1075, 1171, 1171, 1238, 1238, 1264, 1264, 1316, 1316, 1375, 1375, 1500, 1500, 1527, 1527, 1639, 1639, 1643, 1643, 3207, 3207, 3210, 3210, 3223, 3223]}}, "density_of_states": {"bin_width_cm-1": 200, "percent_of_modes": [19, 11, 14, 8, 8, 9, 11, 6, 6, 0, 0, 0, 0, 0, 0, 0, 8], "percent_imaginary": 0.3}, "mean_frequency_cm-1": null, "zero_point_energy_meV_per_atom": null, "vibrational_entropy_J_per_K_mol_atoms": null, "isochoric_heat_capacity_J_per_K_mol_atoms": null}, "structure": {"cell": {"a": 7.315, "b": 11.351, "c": 6.574, "beta": 112.89}, "sites": [["C", "4e", 0, 0.0772, 0.25], ["C", "4e", 0, 0.8332, 0.25], ["C", "8f", 0.1761, 0.0151, 0.3071], ["C", "8f", 0.1789, 0.1066, 0.8077], ["H", "4e", 0, 0.738, 0.25], ["H", "8f", 0.1812, 0.3476, 0.1485], ["F", "4e", 0, 0.1949, 0.25], ["F", "8f", 0.1558, 0.4225, 0.6381]], "relaxed_in": "r²SCAN+rVV10", "starting_structure": "a measured one from the Crystallography Open Database"}, "ground_state": {"method": "r²SCAN+rVV10", "program": "our DFT code", "energy_above_hull_meV_per_atom": 338, "magnetic_order": "none"}, "notes_on_the_results": {"notes": ["There are imaginary modes at 2 of the 6 wavevectors that were calculated. The lowest calculated mode is 30i cm⁻¹ at Γ. It has 59% of its kinetic energy on F and 36% on C. H moves furthest. So the crystal would distort at 0 K, unless zero-point motion prevents it. Heat can make such a structure stable, which harmonic phonons can't show.", "The optical frequencies at Γ are without the shift of the longitudinal modes, which takes none above the highest.", "The sums over the modes don't count as values, since they need every mode to be real. With every imaginary mode, which is 0.3% of all, taken as a real one of the same size, the sums over the zone give a mean frequency of 939 cm⁻¹, a zero-point energy of 174.6 meV per atom, and at 298 K an entropy of 13.9 and a heat capacity of 11.0 J/(K·mol of atoms). The lowest gap in the spectrum runs from 127 to 161 cm⁻¹.", "The remaining notes are on the crystal's structure and ground state.", "Its volume ends 10% smaller and its cell's c ends 7% shorter than in the measured structure from which it began. The calculation leaves out thermal and zero-point expansion."]}, "run_times": {"this_property": ["Our DFT code, r²SCAN+rVV10 single point (24 atoms, 40 k-points): 10 s on 4 vCPUs (AMD EPYC).", "Our DFT code, r²SCAN+rVV10 single point, 172 runs: from 4 s (24 atoms, 40 k-points) to 21 s (48 atoms, 20 k-points) on 16 vCPUs, summing to 25 min.", "Our DFT code, r²SCAN DFPT permittivity and Born charges with their ground state (24 atoms, 36 k-points, further k-points of its own for the field's response): 12 s on 16 vCPUs (Intel Xeon).", "phonopy, phonon spectrum and thermal properties from given force constants (24 atoms): 24 s on 4 vCPUs (Intel Xeon).", "phonopy, phonon density of states from given force constants (24 atoms): 8 s on 4 vCPUs (Intel Xeon).", "phonopy, phonon dispersion from given force constants (24 atoms): 2 s on 4 vCPUs (Intel Xeon).", "Together these used 6.7 vCPU-hours."]}}